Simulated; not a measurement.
{"formula": "V2O3", "space_group": "R-3c", "property": "sound speeds, the Debye temperature, and rough estimates of the thermal conductivity", "method": {"name": "Christoffel's equation for sound, starting from the crystal as relaxed in optB86b-vdW", "program": "VASP 6.6.1", "run_in": "optB86b-vdW", "by_quantity": ["Debye temperature, longitudinal speed of sound, transverse speed of sound: optB86b-vdW, from the elastic constants"], "in_general": "The elastic constants, from strained cells in the ground state's own method, give the speeds and the Debye temperature. Cahill's model gives the conductivity of a glass, and Slack's formula a rough one for the crystal, with no scattering calculated and the anharmonicity guessed from Poisson's ratio. In our test on 51 measured crystals, with r²SCAN's elastic constants, Slack's was typically off by a factor of 2.6, either way. The ground state's own program gives the stresses. Our own scripts fit the elastic constants to them, and apply the published formulas.", "caveats": ["The ground state's runs didn't search the filling of the open d or f shell, so a state of lower energy, perhaps with a gap, may have been missed."]}, "structure": {"cell": {"a": 4.848, "c": 14.232}, "sites": [["V", "12c", 0, 0, 0.1578], ["O", "18e", 0.3221, 0, 0.25]], "relaxed_in": "optB86b-vdW", "starting_structure": "a measured one from the Crystallography Open Database"}, "values": {"longitudinal_sound_speed_of_a_polycrystal_in_km/s": 8.2, "shear_sound_speed_of_a_polycrystal_in_km/s": 4.36, "Debye_mean_of_the_sound_speeds_in_km/s": 4.82, "highest_sound_speed_in_any_direction_in_km/s": 8.96, "lowest_sound_speed_in_any_direction_in_km/s": 3.74, "acoustic_impedance_of_a_polycrystal_in_MRayl": 42.2, "Debye_temperature_from_the_elastic_constants_in_K": 675, "least_lattice_thermal_conductivity_at_300_K_by_Cahill's_model_in_W/(m_K)": 1.51, "lattice_thermal_conductivity_at_300_K_by_Slack's_formula_in_W/(m_K)": null}, "notes_on_the_results": {"notes": ["Sound, from the elastic constants by VASP's optB86b-vdW: in a polycrystal 8.20 km/s lengthwise and 4.36 in shear, from a bulk modulus of 215 GPa, a shear modulus of 98.1 GPa and a density of 5.15 g/cm³. Its acoustic impedance is 42.2 MRayl.", "The three waves' speeds in km/s are 7.70, 5.29 and 3.90 along a; 8.32, 5.15 and 5.15 along c. Over all directions they range from 3.74 to 8.96.", "Debye temperature: 675 K, from a mean speed of 4.82 km/s, which is over the single crystal's directions and weights the slowest waves most.", "Cahill's model gives 1.51 W/(m K) at 300 K for the conductivity that its lattice would have as a glass, which is roughly the least that it could have.", "In optB86b-vdW it is a metal, whose electrons carry and scatter heat, so Slack's estimate is left out."]}, "run_times": {"this_calculation": ["The learned potential PET-OMat, finite-difference Hessian to precondition DFT's relaxation, 9 runs (20 atoms): 10 to 14 s each on 4 vCPUs (AMD EPYC), summing to 1.9 min.", "VASP, optB86b-vdW relaxation in a fixed cell for the elastic constants, 9 runs (20 atoms, 770 k-points, spin-polarised): from 33 min (2 steps) to 7.4 h (6 steps) on 32 vCPUs, summing to 27 h.", "Together these used 855 vCPU-hours."]}}